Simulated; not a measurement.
{"formula": "NdScO3", "space_group": "Pnma", "property": "the gap and the moments in a hybrid functional", "method": {"name": "a hybrid functional, starting from the crystal as relaxed in r²SCAN", "program": "dft", "settings": {"hybrid": "B3LYP"}, "run_in": "B3LYP", "as_run": ["The DFT code calculated the crystal as relaxed in r²SCAN, with no atom moved, in B3LYP, which has 20% exact exchange at every range, with parameters fitted to molecules."], "in_general": "Bands and any moments are made self-consistent in the hybrid from the ground state's magnetic order, with atoms held and without spin–orbit coupling. The less a crystal screens, the more exact exchange it needs. In our tests against 125 nonmagnetic solids' measured gaps, HSE06 was mostly nearer where PBE0 gave under 5 eV, which averaged 0.5 too wide. PBE0 was nearer above. Beyond 6.5 eV both fell short. The DFT code gives the levels and the moments, and our own scripts find the band edges among them.", "caveats": ["The 4f electrons of Nd are held in the core, so these bands lack their levels, some of which may really lie inside a gap.", "Our PAW files hold the 4f electrons of Nd in the core, as those of a trivalent ion, so its 4f moments and levels are left out unless a method treats that shell by name."]}, "notes": ["The DFT code calculated the crystal as relaxed in r²SCAN, with no atom moved, in B3LYP, which has 20% exact exchange at every range, with parameters fitted to molecules.", "The 4f electrons of Nd are held in the core, so these bands lack their levels, some of which may really lie inside a gap."], "values": {"band_gap_by_B3LYP_in_eV": 6.42}, "structure": {"cell": {"a": 5.8, "b": 8.02, "c": 5.579}, "sites": [["Nd", "4c", 0.0562, 0.25, 0.4844], ["Sc", "4a", 0, 0, 0], ["O", "4c", 0.4602, 0.25, 0.6081], ["O", "8d", 0.2002, 0.5572, 0.6991]], "relaxed_in": "r²SCAN", "starting_structure": "a measured one from the Crystallography Open Database"}, "notes_on_the_results": {"notes": ["Band gap (B3LYP): 6.42 eV, direct, at Γ. r²SCAN's own gap is 4.92 eV, and direct."]}, "run_times": {"this_calculation": ["B3LYP single point with band energies (20 atoms, 24 k-points, bands at 6 k-points): 74 s on 16 vCPUs (AMD EPYC)."]}}